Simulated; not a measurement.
{"formula": "Rb2KWCl8", "space_group": "P-1", "property": "effective masses", "method": {"name": "r²SCAN+U+rVV10 without spin–orbit coupling or phonons, as the bare bands' conductivity masses, averaged over each edge's carriers at 300 K", "program": "The DFT code and BoltzTraP2 26.3.1"}, "notes": ["A carrier's mass is the harmonic mean over directions.", "The distance to the next band is the least at one k-point, among the states within 0.1 eV of the edge.", "A density-of-states mass is that of one band with both spins which would hold as many carriers.", "Spin–orbit coupling on its heavy atoms can change the masses markedly.", "The moments are held in their order, which a real crystal may have lost at 300 K. Another order, even of nearly the same energy, can halve or double a heavy mass.", "These masses can depend strongly on the U, and with the same U two codes differed by a quarter in one of our tests. Real carriers in such a crystal may hop as small polarons, which are left out.", "Coordinates of k are in the reciprocal axes of the conventional cell.", "The remaining notes are on the crystal's structure and ground state.", "The magnetic orders were compared without spin–orbit coupling, which is strong on W, and can change which is lowest.", "r²SCAN+U+rVV10 can choose the wrong magnetic order, or give one to a crystal that really has none.", "A U can give moments to a compound with one d electron that really has none, as it does the metal SrVO₃, and VO₂, whose ions really pair."], "caution": "Some of these results are doubtful; see the notes after them.", "structure": {"cell": {"a": 5.579, "b": 6.971, "c": 9.312, "alpha": 84.84, "beta": 86.82, "gamma": 83.7}, "sites": [["Rb", "2i", 0.2411, 0.4828, 0.2196], ["K", "1a", 0, 0, 0], ["W", "1b", 0, 0, 0.5], ["Cl", "2i", 0.1937, 0.2582, 0.5532], ["Cl", "2i", 0.2399, 0.7895, 0.6613], ["Cl", "2i", 0.2805, 0.3295, 0.9125], ["Cl", "2i", 0.278, 0.9454, 0.3032]], "relaxed_in": "r²SCAN+U+rVV10 (U = 3 eV on W)", "starting_structure": "a calculated one from the Alexandria database"}, "values": {"electron_mass_mₑ": 4.8, "electron_masses_by_direction_mₑ": {"at 12° from [110]": 2.9, "at 24° from the normal to the bc plane": 3.9, "normal to the ab plane": 41}, "electron_density_of_states_mass_mₑ": 4.0, "effective_density_of_conduction_states_at_300_K_per_cm3": 2e+20, "conduction_bottom_at": "zone-boundary point k = (0, 0, 0.5)", "distance_to_the_next_conduction_band_of_its_spin_eV": 0.07, "distance_to_the_conduction_bottom_of_the_other_spin_eV": 0.6, "hole_mass_mₑ": 6.7, "hole_masses_by_direction_mₑ": {"along [1−1−1]": 3.0, "at 20° from a": 12, "at 15° from [01−1]": 38}, "hole_density_of_states_mass_mₑ": 5.9, "effective_density_of_valence_states_at_300_K_per_cm3": 3.6e+20, "valence_top_at": "Γ", "distance_to_the_next_valence_band_of_its_spin_eV": 0.02, "distance_to_the_valence_top_of_the_other_spin_eV": 0.01}, "ground_state": {"method": "r²SCAN+U+rVV10", "program": "dft", "energy_above_hull_meV_per_atom": 83, "magnetic_order": "ferromagnetic", "kind_of_order_is_decided_in_this_method": false}, "notes_on_the_results": {"notes": ["The conduction band comes within 0.02 eV of its bottom at Γ too.", "HSE06 puts the valence top near k = (0.25, −0.33, 0.25), so the holes' masses may differ from these.", "The remaining notes are on the crystal's structure and ground state.", "The magnetic order is undecided, since the lowest states are too close to rank with confidence.", "The gap in r²SCAN+U+rVV10 may be too narrow, but a U on Mo or W can also open a gap in a crystal that is really a metal."], "on_the_method": {"known_error": "We have no test on magnets or on bands as narrow as its electrons' and holes', whose masses depend strongly on the functional and the U, and whose real carriers often hop as small polarons."}}, "run_times": {"this_property": ["r²SCAN+U+rVV10 single point with band energies, 5 runs (12 atoms, 112 k-points, spin-polarised): from 14 s (bands at 174 k-points) to 54 s (bands at 305 k-points) on 16 vCPUs, summing to 2.9 min.", "BoltzTraP2, band interpolation and Boltzmann transport (12 atoms, 13 bands, 525 irreducible k-points): 12 s on 4 vCPUs (AMD EPYC).", "Together these used 47 vCPU-minutes."]}}